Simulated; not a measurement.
{"formula": "Ba2SrOsO6", "space_group": "I4/m", "property": "relaxed structure and formation energy", "method": {"name": "r²SCAN", "program": "dft", "known_error": "On oxides and halides in our tests, it missed measured formation enthalpies by 0.07 eV per atom and volumes by 1% on average. Its competing phases and elements may have used any of our builds. Put on one zero, their energies agreed within 0.13 meV per atom in nine of ten, but about one magnetic run in fifty ended in another state."}, "notes": ["A learned potential took the relaxation's first steps, and DFT finished it. No distortion of lower symmetry was looked for, except any that an order of spins or orbitals brings, so the crystal may be unstable against one.", "The values with spin–orbit coupling rest on a further run, with no atom moved and the spins started along c. All the others leave it out.", "The hull is built from a list of measured and predicted phases of these elements, in the same method. Most of those were relaxed by a learned potential and then loosely by DFT, which in a few left the potential's cell as it was.", "In our tests the cohesive energies of 22 transition metals missed by 0.4 eV per atom on average, and a compound carries its elements' errors in proportion.", "A label such as O1 counts that element's sites, in the structure's order.", "The formation energy is relative to bcc Ba, fcc Sr (ferromagnetic in r²SCAN, unlike the real metal; the moments lower that metal by about 8 meV per Sr atom), hcp Os and O₂ molecules.", "Our list of phases has no other structure of this formula, so none was compared.", "Without a U, r²SCAN can turn an insulating oxide or halide with moments into a metal.", "The magnetic orders were compared without spin–orbit coupling, which is strong on Os, and can change which is lowest.", "r²SCAN can give a metal moments that are too large, or that the real one lacks, and can choose the wrong order."], "caution": "Some of these results are doubtful; see the notes after them.", "values": {"formation_energy_eV_per_atom": -2.45, "energy_above_hull_meV_per_atom": 0, "cohesive_energy_eV_per_atom": 5.55, "band_gap_eV": 0.0, "states_at_fermi_level_per_eV_per_atom": null, "unenhanced_sommerfeld_coefficient_mJ_per_K2_per_mol_of_atoms": null, "density_g_per_cm3": 6.89, "volume_Å3_per_atom": 15.63, "magnetic_order": "antiferromagnetic", "kind_of_order_is_decided_in_this_method": true, "net_moment_μB_per_formula_unit": 0.0, "formation_energy_with_spin_orbit_eV_per_atom": -2.454, "band_gap_with_spin_orbit_eV": 0.0, "states_at_fermi_level_with_spin_orbit_per_eV_per_atom": null, "dimensions_of_bonding": 3, "is_polar": false, "nearest_neighbours_Å": {"Os–O": 1.9, "Sr–O": 2.4, "Ba–O": 2.78}, "neighbours": {"Ba": "12 O (4 at 2.78, 4 at 3.00 and 4 at 3.35 Å) [distorted BaO₁₂ cuboctahedron]", "Sr": "6 O (2 at 2.40 and 4 at 2.41 Å) [SrO₆ octahedron]", "Os": "6 O (4 at 1.90 and 2 at 1.96 Å) [OsO₆ octahedron]", "O1": "1 Os at 1.96 Å, 1 Sr at 2.40 Å and 4 Ba at 3.00 Å", "O2": "1 Os at 1.90 Å, 1 Sr at 2.41 Å and 4 Ba (2 at 2.78 and 2 at 3.35 Å)"}, "shortest_distances_of_other_pairs_Å": {"Ba–Sr": 3.7, "Ba–Os": 3.7}, "lowest_mixture_of_other_formulas": [{"formula": "Ba11Os4O24", "space_group": "I4_1/a", "share_of_atoms": 0.557, "formation_energy_eV_per_atom": -2.364, "structure_is_from": "the Materials Project"}, {"formula": "Ba3SrOs2O9", "space_group": "P-3m1", "share_of_atoms": 0.214, "formation_energy_eV_per_atom": -2.337, "structure_is_by_analogy": true}, {"formula": "Sr3OsO6", "space_group": "P-1", "share_of_atoms": 0.143, "formation_energy_eV_per_atom": -2.449, "structure_is_by_analogy": true}, {"formula": "SrO", "space_group": "Fm-3m", "share_of_atoms": 0.086, "formation_energy_eV_per_atom": -2.976, "structure_is_from": "the Materials Project"}], "energy_above_that_mixture_meV_per_atom": -27}, "structure": {"cell": {"a": 5.983, "c": 8.736}, "sites": [["Ba", "4d", 0, 0.5, 0.25], ["Sr", "2a", 0, 0, 0], ["Os", "2b", 0, 0, 0.5], ["O", "4e", 0, 0, 0.2752], ["O", "8h", 0.231, 0.3297, 0]], "relaxed_in": "r²SCAN", "before_relaxation": {"source": "a calculated one from the Open Quantum Materials Database", "space_group": "I4/m", "cell": {"a": 6.005, "c": 8.666}, "sites": [["Ba", "4d", 0, 0.5, 0.25], ["Sr", "2a", 0, 0, 0], ["Os", "2b", 0, 0, 0.5], ["O", "4e", 0, 0, 0.2749], ["O", "8h", 0.2308, 0.3243, 0]]}}, "notes_on_the_results": {"notes": ["Through its 12 O, Ba shares faces with 6 Ba, 4 Sr and 4 Os, and corners with 12 Ba. Through its 6 O, Sr shares faces with 8 Ba, and corners with 6 Os. Through its 6 O, Os shares faces with 8 Ba, and corners with 6 Sr.", "The relaxed crystal is itself among the listed phases, one from OQMD.", "The Os ions lie on a symmetry axis and, by a rough count from the net moment, may have their d level partly filled. Uniform strains that split it led to no clearly lower state, but no run started from a Jahn–Teller distortion that alternates from ion to ion. So r²SCAN could have missed a gap that needs such a distortion, or an order of the orbitals or charges.", "No value is given for the states at the Fermi level or the Sommerfeld coefficient, since the states vary too steeply with energy there for an average to describe them."]}, "run_times": {"relaxation_and_ground_state": ["The learned potential PET-MAD, first guess at the structure, which DFT may not use (10 atoms): 11 s on 4 vCPUs (AMD EPYC).", "r²SCAN single point, 8 runs: from 7 s to 16 s (both of those: 10 atoms, 5×5×5 k-mesh, spin-polarised, light settings) on 4 vCPUs (AMD EPYC), summing to 96 s.", "r²SCAN single point, 7 runs (spin-polarised): from 8 s (20 atoms, 100 k-points, light settings) to 22 s (20 atoms, 108 k-points, light settings) on 16 vCPUs (AMD EPYC), summing to 93 s.", "r²SCAN relaxation, 2 runs (spin-polarised): 11 s (10 atoms, 6×6×6 k-mesh, 5 steps) and 15 s (20 atoms, 150 k-points, 4 steps) on 16 vCPUs (AMD EPYC).", "r²SCAN single point with band energies (20 atoms, 288 k-points, bands at 116 k-points, spin-polarised): 38 s on 16 vCPUs (AMD EPYC).", "r²SCAN single point with density of states (20 atoms, 64 k-points, 512-point k-mesh for the density of states, spin-polarised): 23 s on 16 vCPUs (AMD EPYC).", "r²SCAN+SOC single point with density of states (20 atoms, 64 k-points, 512-point k-mesh for the density of states): 82 s on 16 vCPUs (AMD EPYC).", "Together these used 77 vCPU-minutes."]}}